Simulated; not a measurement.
{"formula": "NiBrCl", "space_group": "Pmn2_1", "property": "refractive index and optical absorption", "method": {"name": "r²SCAN+U+rVV10 by independent particles, moved to HSE06's gap, without excitons, local fields, phonons or spin–orbit coupling", "program": "dft", "known_error": "We have no test on magnets, and in our tests on 54 other crystals with direct gaps over 1.2 eV, it missed the refractive index measured below the gap by 3% on average."}, "notes": ["In a magnet one shift for all transitions is crude, and those within an ion's own shell, which colour many such crystals, are missing. Local fields would lower the index and the absorption most for light polarised perpendicular to its layers. In our tests on four layered semiconductors, that index less the one within the layers was 0.2 to 0.6 too high, so a large birefringence may be half the real one, and a small one many times too small or of the wrong sign.", "The onsets share the error of HSE06's gap. In our tests on 44 magnetic insulators of 3d metals, HSE06 missed the measured gap, mostly an edge of absorption, by 0.7 eV on average, and was usually too wide.", "Coordinates of k are in the reciprocal axes of the conventional cell.", "The remaining notes are on the crystal's structure and ground state.", "In our tests on five chlorides and bromides, the gap in r²SCAN with a U was up to 1.5 eV too narrow.", "r²SCAN+U+rVV10 can choose the wrong magnetic order, or give one to a crystal that really has none."], "structure": {"cell": {"a": 3.57, "b": 6.161, "c": 11.938}, "sites": [["Ni", "2a", 0, 0.0647, -0.0004], ["Ni", "2a", 0, 0.4235, 0.5], ["Br", "2a", 0, 0.4035, 0.8783], ["Br", "2a", 0, 0.7631, 0.6216], ["Cl", "2a", 0, 0.0956, 0.3902], ["Cl", "2a", 0, 0.7376, 0.1093]], "relaxed_in": "r²SCAN+U+rVV10 (U = 2.4 eV on Ni)", "starting_structure": "a calculated one from the Open Quantum Materials Database"}, "values": {"refractive_index_at_long_wavelengths": 2.01, "electronic_permittivity": 4.03, "refractive_index_at_589_nm": 2.07, "refractive_index_at_589_nm_by_polarisation": {"along a": 2.1, "along b": 2.09, "along c": 2.02}, "birefringence_at_long_wavelengths": 0.072, "birefringence_at_589_nm": 0.081, "abbe_number": 22, "onset_of_direct_absorption_at_1_per_μm_eV": 3.91, "onset_above_band_gap_eV": 0.31, "onset_of_direct_absorption_at_10_per_μm_eV": 4.11, "direct_absorption_at_589_nm_per_μm": 0, "efficiency_of_an_ideal_solar_cell_0.5_μm_thick_by_direct_absorption_percent": 0.2}, "ground_state": {"method": "r²SCAN+U+rVV10", "program": "dft", "energy_above_hull_meV_per_atom": 5, "magnetic_order": "antiferromagnetic"}, "notes_on_the_results": {"notes": ["Every transition is moved up by 0.93 eV, which makes the least direct gap 3.60 eV, as in HSE06. That is also its band gap.", "The transition across r²SCAN+U+rVV10's least direct gap, at a point near k = (0, 0.42, 0.39), is weak: its Kane energy 2|p|²/m is 0.02 eV, as a mean over polarisations (0.05 along a, 0.00 along b and 0.00 along c). No transition at that point up to 3.0 eV higher has a mean Kane energy of 1 eV.", "Direct absorption that is under 1 per μm, but can still matter in a thick piece, begins at the least direct gap of 3.60 eV.", "The polarisations' onsets lie close together: their spread, from where one reaches 1 per μm to where all do, is 0.03 eV.", "Up to 11 eV, the mean ε₂, smoothed by 0.1 eV, has peaks of 3.5 at 4.6 eV and 7.1 at 8.9 eV."]}, "run_times": {"this_property": ["HSE06 single point with band energies (12 atoms, 30 k-points, bands at 10 k-points, spin-polarised): 62 s on 16 vCPUs (Intel Xeon).", "r²SCAN+U+rVV10 single point with independent-particle optics (12 atoms, 162 k-points, 134 bands, k·p interpolation between the k-points, spin-polarised): 2.5 min on 16 vCPUs (Intel Xeon).", "r²SCAN+U+rVV10 single point with independent-particle optics (12 atoms, 162 k-points, 1 k-point for the optics, 43 empty bands, spin-polarised): 2.5 min on 16 vCPUs (Intel Xeon).", "Together these used 96 vCPU-minutes."]}}